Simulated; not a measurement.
{"material": "amorphous Zn₅₇In₂₄Hf₁₄Al₅ oxide", "family": "amorphous oxide semiconductors", "design": {"base": "Zn", "second": "In", "second_percent": 24, "third": "Hf", "third_percent": 14, "fourth": "Al", "fourth_percent": 5}, "nominal_atomic_percent": {"Al": 2.19, "Hf": 6.13, "In": 10.5, "O": 56.24, "Zn": 24.95}, "method": "One cell of this glass, which learned potentials quenched from the melt and DFT then relaxed. One cell's values scatter about the glass's. Springs kept the hot anions from pairing. So fast a quench leaves more disorder than a real glass has, and the composition may really crystallise or unmix. VASP then calculated the cells in r²SCAN+rVV10 at one k-point, without spin. A cell counts as relaxed if no force is over 0.15 eV/Å. A learned potential proposes how the ions follow a strain or a field, and directions in which it slides are pinned. That can leave one cell's modulus a fifth too high. The moduli are Voigt's averages, an upper bound. Neighbours are counted within 1.32 times the cation's usual distance to its three nearest anions, and their means are over the cations. The mean bond length averages each kind of bond's median. The formation energy is from the elements' crystals and molecules, whose runs had their own cutoff and k-meshes, with no correction. The electrons' responses are plain r²SCAN's. ε∞ is from our DFT code, by perturbation theory on a 3×3×3 mesh, with the cells as VASP had relaxed them. The ions' part of κ is VASP's, with Born charges from a finite field at one k-point. The spectrum is VASP's, of independent electrons on a 3×3×3 mesh, with the empty bands raised by HSE06's shift. Tauc's line is fitted where α is 30,000 to 200,000 per cm, and no gap is given where it ends well below the cells' lowest transitions. The index is at 633 nm, from our DFT code's ε∞, with that spectrum's dispersion.", "check_against_measurements": {"summary": "Against measurements on dense films and bulk glasses of oxides and oxynitrides, this method's mean error, and its root-mean-square error in a change, were: density 1% low and 5% (45 cases); Young's modulus 18% low and 21% (29 cases); index 1% high and 3% (34 cases); dielectric constant κ 3% low and 37% (76 cases); Tauc gap 13% low and 23% (31 cases, and 1 with no value). Over amorphous materials of all sorts, they were 1% high and 2% for 50 bond lengths, and 1% high and 13% for 53 coordination numbers. No formation energy or thermal conductivity was compared. Those cases had ε∞ from VASP's finite field at one k-point, so the index and κ with our DFT code's ε∞ haven't been compared with measurements.", "properties": {"density": {"bar": "met", "least_change_taken_as_resolved": "12%"}, "Young's modulus": {"bar": "missed, with an error in a change of 21% (23% among films), against a bar of 11% and 64% for predicting no change", "least_change_taken_as_resolved": "26%"}, "refractive index": {"bar": "missed, with an error in a change of 4.1% among films, against a bar of 3.5% and 19% for predicting no change", "least_change_taken_as_resolved": "7%"}, "dielectric constant κ": {"bar": "missed, with an error in a change of 37% (45% among films), against a bar of 15% and 90% for predicting no change", "least_change_taken_as_resolved": "57%"}, "mean bond length": {"bar": "missed, with an error in a change of 2.7% among films, against a bar of 2% and 22% for predicting no change", "least_change_taken_as_resolved": "4%"}, "mean coordination number": {"bar": "missed, with an error in a change of 13% (15% among films), against a bar of 10% and 69% for predicting no change", "least_change_taken_as_resolved": "17%"}}}, "atoms_in_the_cell": {"Al": 2, "Hf": 6, "In": 10, "O": 54, "Zn": 24}, "density_g_per_cm3": 6.302, "youngs_modulus_gpa": 108.331, "mean_coordination": 4.714, "mean_bond_length_angstrom": 2.043, "formation_energy_ev_per_atom": -2.088, "static_dielectric_constant": 14.622, "refractive_index": 2.044, "bulk_modulus_gpa": 115.79, "shear_modulus_gpa": 40.299, "electronic_dielectric_constant": 4.013, "hse06_gap_between_levels_at_gamma_ev": 2.907, "failures": [], "structure_from_the_learned_potential": {"cubic_cell_side_angstrom": 10.783, "positions_angstrom": {"Al": [[1.733, 6.64, 7.251], [3.714, 4.245, 0.01]], "Hf": [[10.099, 6.557, 4.798], [4.346, 4.274, 7.129], [7.133, 1.369, 6.559], [9.71, 5.598, 1.784], [10.723, 0.347, 0.613], [2.097, 9.525, 8.793]], "In": [[6.749, 5.859, 10.267], [9.369, 3.931, 9.203], [1.795, 4.309, 4.426], [8.434, 2.609, 1.223], [7.314, 6.053, 7.093], [9.548, 8.124, 10.408], [0.096, 1.329, 6.627], [2.12, 2.035, 9.167], [6.247, 2.945, 9.125], [7.033, 4.348, 4.336]], "O": [[8.178, 6.716, 0.726], [6.131, 0.134, 5.273], [1.191, 10.308, 2.056], [0.129, 7.038, 0.77], [0.698, 0.136, 5.057], [8.613, 9.155, 8.958], [9.012, 0.353, 6.908], [3.463, 6.186, 7.284], [1.536, 8.381, 7.191], [9.141, 7.117, 3.112], [3.205, 10.733, 10.095], [3.507, 8.43, 1.865], [2.125, 4.754, 0.44], [6.501, 8.996, 2.257], [8.078, 2.589, 8.105], [4.328, 8.358, 4.668], [8.533, 5.462, 5.493], [0.975, 5.837, 5.841], [3.681, 3.481, 9.148], [10.09, 4.072, 0.451], [5.508, 2.542, 7.115], [7.825, 2.414, 4.921], [7.079, 1.227, 2.074], [6.154, 5.937, 3.215], [0.196, 5.189, 3.27], [2.661, 3.666, 6.306], [4.242, 0.415, 2.435], [8.496, 5.846, 8.815], [7.435, 3.836, 10.61], [1.29, 1.775, 0.219], [5.673, 7.698, 9.782], [4.798, 5.596, 0.463], [5.691, 5.211, 5.854], [4.309, 3.111, 1.205], [5.833, 1.221, 10.117], [9.446, 9.53, 1.313], [0.94, 7.905, 3.932], [1.879, 2.694, 3.045], [5.287, 3.129, 3.76], [6.654, 10.735, 8.012], [0.864, 5.726, 8.476], [10.074, 1.661, 2.36], [5.851, 5.007, 8.497], [3.333, 5.595, 3.643], [2.721, 7.738, 9.754], [9.816, 8.163, 5.874], [0.45, 9.711, 9.999], [1.675, 0.528, 7.834], [0.078, 3.083, 5.398], [4.148, 9.405, 7.817], [9.104, 1.206, 10.527], [0.234, 2.831, 8.317], [8.495, 4.114, 2.749], [6.831, 8.101, 6.862]], "Zn": [[5.314, 1.378, 1.095], [8.634, 9.168, 6.893], [0.822, 4.2, 7.088], [1.444, 6.254, 10.244], [3.72, 2.248, 2.974], [9.58, 2.811, 3.989], [4.878, 6.535, 4.673], [2.701, 7.446, 3.347], [0.093, 8.579, 2.354], [4.883, 0.017, 9.001], [2.947, 10.237, 1.201], [6.705, 8.865, 8.721], [4.184, 7.486, 0.383], [1.08, 3.376, 1.304], [7.795, 10.256, 1.875], [6.264, 1.413, 3.832], [0.795, 9.109, 5.522], [4.864, 9.402, 3.108], [0.939, 0.972, 3.409], [8.423, 0.466, 8.933], [4.758, 4.76, 2.433], [7.272, 7.315, 2.478], [4.279, 7.485, 8.397], [5.247, 9.34, 6.117]]}}, "structure_relaxed_by_dft": {"cubic_cell_side_angstrom": 10.744, "positions_angstrom": {"Al": [[1.723, 6.614, 7.237], [3.708, 4.231, 0.005]], "Hf": [[10.066, 6.536, 4.795], [4.329, 4.238, 7.1], [7.132, 1.374, 6.526], [9.662, 5.58, 1.785], [10.673, 0.319, 0.593], [2.11, 9.486, 8.747]], "In": [[6.723, 5.839, 10.243], [9.357, 3.926, 9.17], [1.788, 4.294, 4.412], [8.389, 2.599, 1.222], [7.296, 6.03, 7.084], [9.504, 8.047, 10.325], [0.121, 1.336, 6.609], [2.134, 2.02, 9.154], [6.231, 2.925, 9.096], [7.007, 4.334, 4.324]], "O": [[8.144, 6.694, 0.735], [6.116, 0.121, 5.251], [1.167, 10.253, 2.041], [0.131, 7.009, 0.767], [0.718, 0.145, 5.044], [8.58, 9.116, 8.904], [8.996, 0.367, 6.879], [3.444, 6.145, 7.27], [1.543, 8.35, 7.161], [9.106, 7.1, 3.11], [3.203, 10.722, 10.057], [3.486, 8.408, 1.865], [2.117, 4.72, 0.431], [6.461, 8.986, 2.258], [8.059, 2.613, 8.056], [4.264, 8.325, 4.661], [8.508, 5.426, 5.491], [0.986, 5.82, 5.822], [3.694, 3.472, 9.106], [10.05, 4.057, 0.454], [5.492, 2.519, 7.082], [7.796, 2.398, 4.885], [7.034, 1.226, 2.058], [6.13, 5.926, 3.211], [0.201, 5.181, 3.263], [2.644, 3.625, 6.28], [4.198, 0.426, 2.45], [8.497, 5.856, 8.805], [7.399, 3.827, 10.581], [1.286, 1.751, 0.232], [5.666, 7.68, 9.759], [4.78, 5.581, 0.466], [5.68, 5.188, 5.846], [4.292, 3.086, 1.187], [5.849, 1.193, 10.08], [9.394, 9.468, 1.263], [0.925, 7.872, 3.917], [1.849, 2.682, 3.038], [5.264, 3.126, 3.753], [6.646, 10.697, 7.963], [0.827, 5.711, 8.458], [10.012, 1.627, 2.345], [5.84, 4.994, 8.47], [3.321, 5.572, 3.637], [2.725, 7.713, 9.716], [9.782, 8.141, 5.867], [0.45, 9.667, 9.931], [1.709, 0.533, 7.791], [0.066, 3.085, 5.388], [4.142, 9.359, 7.794], [9.07, 1.22, 10.478], [0.247, 2.814, 8.309], [8.46, 4.105, 2.74], [6.786, 8.06, 6.818]], "Zn": [[5.273, 1.354, 1.082], [8.569, 9.153, 6.832], [0.804, 4.182, 7.063], [1.452, 6.239, 10.224], [3.693, 2.263, 2.976], [9.546, 2.782, 3.971], [4.863, 6.516, 4.674], [2.687, 7.422, 3.348], [0.076, 8.525, 2.327], [4.874, 0.025, 8.956], [2.925, 10.203, 1.194], [6.671, 8.848, 8.678], [4.177, 7.475, 0.393], [1.054, 3.356, 1.305], [7.763, 10.228, 1.827], [6.226, 1.392, 3.811], [0.802, 9.08, 5.493], [4.825, 9.385, 3.114], [0.932, 0.952, 3.384], [8.41, 0.447, 8.901], [4.735, 4.751, 2.422], [7.243, 7.313, 2.484], [4.29, 7.433, 8.37], [5.207, 9.313, 6.087]]}}, "run_times": ["r²SCAN response to a field in our DFT code, 3 runs (96 atoms): 29 to 50 s each on one H100."]}